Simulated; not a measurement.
{"formula": "BaP10", "space_group": "Cmc2_1", "property": "surface energy and band edges", "of": {"face": "(0 0 1)", "terminations": ["2 P, with 2 P at 0.41 Å and 2 P at 1.82 Å beneath it as cut", "P, with Ba at 0.94 Å beneath it as cut"]}, "method": {"name": "r²SCAN on a slab", "program": "dft"}, "notes": ["The slab's two sides differ, so its energy and stress are their means, and any pair of numbers is in the order of the terminations.", "The slab is bare and stoichiometric. A learned potential (PET-OMat) chose its cut.", "The remaining notes are on the crystal's structure and ground state.", "The gap in r²SCAN is typically 20 to 30% too narrow, by our tests."], "caution": "Some of these results are doubtful; see the notes after them.", "values": {"mean_surface_energy_J_per_m2": null, "ionisation_energy_eV": null, "electron_affinity_eV": null}, "structure": {"cell": {"a": 6.485, "b": 12.864, "c": 12.119}, "sites": [["Ba", "4a", 0, 0.1868, 0], ["P", "4a", 0, 0.0682, 0.4482], ["P", "4a", 0, 0.0907, 0.726], ["P", "4a", 0, 0.1879, 0.5779], ["P", "4a", 0, 0.3901, 0.4005], ["P", "4a", 0, 0.4087, 0.2234], ["P", "4a", 0, 0.4471, 0.9404], ["P", "8b", 0.2453, 0.3746, 0.8409], ["P", "8b", 0.2496, 0.0228, 0.1906]], "relaxed_in": "r²SCAN", "starting_structure": "a calculated one from the Materials Project", "slab": {"atoms": 44, "thickness_A": 24.2, "surface_cell": {"a": 6.48, "b": 7.2, "gamma": 63.2}}}, "ground_state": {"method": "r²SCAN", "program": "dft", "energy_above_hull_meV_per_atom": 0, "magnetic_order": "none"}, "notes_on_the_results": {"notes": ["As cut, the slab has an electric field inside, from a polar cut or from charge that passes between its sides, and it wasn't relaxed. Another termination of this face needn't have one. Such a field tilts a slab's levels, and makes its energy depend on its thickness. So its figures are unreliable, and none is given as a value.", "The cut breaks 4.8 Ba–P (3.52 Å) and 2.4 P–P (2.19 Å) bonds per nm², besides 2.4 Ba–P (3.93 Å) contacts, for the two new faces together."], "on_the_method": {"known_error": "None applies, since it gives no value."}}, "run_times": {"this_property": ["The learned potential PET-OMat, first guess at the structure, which DFT may not use (22 atoms): 12 s on 4 vCPUs (AMD EPYC).", "The learned potential PET-OMat, screening and relaxations of candidate slabs, 5 runs (at most 128 atoms): from 63 s (1 face) to 4.8 min (13 faces) on 16 vCPUs, summing to 12 min.", "r²SCAN relaxation in a fixed cell, 9 runs (cell with vacuum): from 30 s (44 atoms, 6 k-points, 7 steps) to 5.5 min (110 atoms, 18 k-points, 7 steps) on 16 vCPUs (AMD EPYC), summing to 16 min.", "r²SCAN single point, 28 runs: from 14 s (44 atoms, 12 k-points) to 6.0 min (110 atoms, 36 k-points, cell with vacuum) on 16 vCPUs (AMD EPYC), summing to 46 min.", "r²SCAN single point, 7 runs: from 19 s (22 atoms, 32 k-points) to 59 s (22 atoms, 80 k-points) on 4 vCPUs (AMD EPYC), summing to 4.1 min.", "r²SCAN single point with band energies, 3 runs (bands at 14 k-points, cell with vacuum): from 75 s (66 atoms, 12 k-points) to 3.4 min (110 atoms, 10 k-points) on 16 vCPUs (AMD EPYC), summing to 5.9 min.", "r²SCAN single point with band energies, 2 runs (22 atoms, bands at 1 k-point): 21 s (24 k-points) and 30 s (75 k-points) on 4 vCPUs (AMD EPYC).", "HSE06 single point with band energies (22 atoms, 75 k-points, bands at 5 k-points): 61 s on 32 vCPUs (AMD EPYC).", "HSE06 single point, 3 runs (cell with vacuum): from 2.3 min (44 atoms, 2 k-points) to 27 min (44 atoms, 6 k-points) on 16 vCPUs (AMD EPYC), summing to 44 min.", "HSE06 single point (66 atoms, 8 k-points, cell with vacuum): 65 min on 32 vCPUs (AMD EPYC).", "Together these used 68 vCPU-hours.", "These runs were for 8 cuts of its faces together."]}}